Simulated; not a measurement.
{"formula": "Co5Si", "space_group": "Pmmn", "property": "surface energy and work function", "of": {"face": "(1 3 0)", "termination": "Co5Si, with Co5Si at 2.03 Å beneath it as cut"}, "method": {"name": "r²SCAN on a slab", "program": "dft", "known_error": "In our r²SCAN tests on four faces of Fe and Ni, work functions were 0.25 to 1.0 eV too low, and Fe's mean surface energy matched measurement; other magnets' are untested."}, "notes": ["The slab was started in the crystal's magnetic order, and no other was tried at the face.", "The surface stress is rough: in our test on one face of a metal, it went from 0.8 to 1.9 N/m with the mesh and the thickness.", "The moments are sizes, for each element's outermost atoms, however deep those lie. Each is within a sphere whose radius is about 0.4 of its atom's shortest bond, so a change in that bond at the face changes the value by that alone.", "The cut breaks 37.4 Co–Co (2.46 to 2.51 Å) and 18.7 Co–Si (2.46 to 2.51 Å) bonds per nm², for the two new faces together.", "The slab is bare and stoichiometric. A learned potential (PET-OMat) chose its cut and starting positions, from which r²SCAN relaxed it. A reconstruction may have been missed, and no other thickness was tried.", "The remaining notes are on the crystal's structure and ground state.", "r²SCAN puts the magnetic metals Cr, Fe and Co too low in energy beside many of their compounds, so one that has been made can seem unstable, most of all where that element is among its competing phases.", "r²SCAN can give a metal moments that are too large, or that the real one lacks, and can choose the wrong order."], "values": {"surface_energy_J_per_m2": 2.0, "work_function_eV": 4.97, "tensile_surface_stress_averaged_over_directions_N_per_m": 3.5, "outer_atoms_move_out_from_slab_middle_A": {"Co": {"least": -0.13, "greatest": 0.01}, "Si": 0.07}, "moment_within_spheres_of_topmost_atoms_μB": {"Co": 1.87}, "their_moment_within_spheres_in_the_crystal_μB": {"Co": 1.74}}, "structure": {"origin_choice": 2, "cell": {"a": 3.558, "b": 7.406, "c": 4.933}, "sites": [["Co", "2a", 0.25, 0.25, 0.135], ["Co", "4e", 0.25, 0.5825, 0.1193], ["Co", "4e", 0.25, 0.5823, 0.6229], ["Si", "2a", 0.25, 0.25, 0.6328]], "relaxed_in": "r²SCAN", "starting_structure": "a calculated one from the Alexandria database", "slab": {"atoms": 72, "thickness_A": 12.2, "surface_cell": {"a": 4.93, "b": 12.99, "gamma": 90.0}}}, "ground_state": {"method": "r²SCAN", "program": "dft", "energy_above_hull_meV_per_atom": 72, "magnetic_order": "ferromagnetic"}, "run_times": {"this_property": ["The learned potential PET-OMat, first guess at the structure, which DFT may not use (12 atoms): 7 s on 4 vCPUs (Intel Xeon).", "The learned potential PET-OMat, screening and relaxations of candidate slabs, 3 runs (at most 96 atoms): from 26 s (1 face) to 4.0 min (15 faces) on 16 vCPUs (AMD EPYC), summing to 5.3 min.", "r²SCAN relaxation in a fixed cell, 3 runs (spin-polarised, cell with vacuum): from 3.7 min (72 atoms, 24 k-points, 6 steps) to 5.7 min (24 atoms, 88 k-points, 7 steps) on 16 vCPUs, summing to 13 min.", "r²SCAN relaxation in a fixed cell (72 atoms, 25 k-points, spin-polarised, cell with vacuum, 6 steps): 14 s on one H100 GPU.", "r²SCAN single point, 6 runs (spin-polarised): from 50 s (12 atoms, 1,584 k-points) to 5.1 min (72 atoms, 56 k-points, cell with vacuum) on 16 vCPUs, summing to 18 min.", "r²SCAN single point, 2 runs (12 atoms, spin-polarised): 4.0 min (1,760 k-points) and 5.2 min (1,792 k-points) on 4 vCPUs (Intel Xeon 6975P-C).", "Together these used 10 vCPU-hours and 14 s of an H100.", "These runs were for 4 cuts of its faces together."]}}